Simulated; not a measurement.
{"material": "amorphous SiO₂/largely crystalline HfO₂ with an oxide layer of 75% Mg and 25% Zr", "family": "dipole layers between amorphous silica and largely crystalline hafnia", "design": {"dopant": "Zr", "codopant": "Mg", "share": 75}, "added_cations_1e14_per_cm2": {"Mg": 5.44, "Zr": 1.81}, "method": "Learned potentials made this structure. NEP89 quenched the two films, and PET-MAD relaxed them, and then, with every mass set to 25 u, melted the middle of the stack at 5000 K, held it at 3200 K for 4.5 ps, cooled it to 1400 K in 9 ps and then to 100 K, and relaxed it. r²SCAN at 500 eV (PAW, Γ point, dipole correction) then relaxed it for up to 12 steps, towards 0.12 eV/Å. Atoms tagged 0 stayed where the potentials put them, and those tagged 2 moved as one body. The undoped stacks' and crystalline oxides' values were calculated beforehand in the DFT code, with the same PAW files. A threshold shift is the vacuum step of a blank, which is the same stack with a layer of HfO₂, less this stack's.", "check_against_measurements": "This method missed its check: for six elements, differences between mean shifts were 0.32 V off, where 0.25 was allowed and predicting no change gives 0.44. That supports a large change's direction, and not its size. The other quantities are unchecked. No measured shift was compared for Zr.", "limits": "There is no silicon channel, gate metal or fixed charge, and the layer was put at the interface by hand. The potentials have no explicit long-range electrostatics. PET-MAD's energies favour large dipoles more than r²SCAN's do, so it probably exaggerates differences between layers. The slab's free faces can set its gap. The melt's height is fixed by an assumed volume for each oxide, which the added thickness mostly repeats.", "note": "This is one small glass. Its step scatters from glass to glass by 0.6 to 1.2 V, depending on the layer, so only the mean of many is a prediction. A state's shares are as the DFT code divides it among the atoms, and another division would give other shares.", "zero_of_the_shifts": "The blank only adds HfO₂ to HfO₂, which should shift nothing, yet its vacuum step lies 0.26 ± 0.05 V from that of the stack with no layer, for an unknown cause. So the zero of these shifts is unsure by about that much, and those from the blank were mostly more negative than the measured ones. This layer's mean shift is negative from the blank and positive from the stack with no layer, so the calculation doesn't show which way it moves a threshold.", "threshold_shift_of_all_cells_V": {"mean": -0.155, "standard_error": 0.074, "cells": 128, "mean_from_the_stack_with_no_layer": 0.11}, "r2SCAN": {"vacuum_step_hafnia_less_silica_eV": -0.115, "slab_gap_eV": 4.026, "highest_filled_state_shares": {"Si": 0.0, "O": 0.96, "Hf": 0.04, "Mg": 0.0, "Zr": 0.0}, "lowest_empty_state_shares": {"Si": 0.19, "O": 0.6, "Hf": 0.02, "Mg": 0.16, "Zr": 0.02}, "threshold_shift_V": -0.506, "largest_force_left_eV_per_angstrom": 0.046, "dopants": {"Mg": {"effective_coordination_number": 4.11, "oxygen_bond_angstrom": 2.025, "share_of_its_oxygens_on_Si": 0.53, "share_of_its_oxygens_on_Hf": 0.63}, "Zr": {"effective_coordination_number": 5.02, "oxygen_bond_angstrom": 2.069, "share_of_its_oxygens_on_Si": 0.33, "share_of_its_oxygens_on_Hf": 0.67}}, "Si_O_Si_bridges": 39, "oxygens_on_one_Si": 18, "O_O_bonds": 0}, "structure_from_the_learned_potentials": {"cell_angstrom": [10.5, 10.5, 29.0], "elements": "Si O O Si Si O O O O Si O O O Si O Si O Si O O O O Si O Si Si Si Si O O Si O O O Si Si Si Si O O O O Si O O O Si O O O O O O O O Si O O O O O O O O O Si O Si O Si O Si O O O Hf O O Hf O Hf Hf Hf O O Hf Hf O Hf O O O Hf O Hf O O O O O Hf Hf O O Hf O Hf O O O O O O Hf Hf O O Hf O O O O O Hf O Hf O O O Hf O Hf O O O Hf Hf O O Hf O O O O Mg O Mg O O O Mg Mg O O O Zr Mg O O Zr O Mg", "tags": "011110101110101011011100011100110011010010000101001111111101111000100001212211212121211222211211112122212211112111122122121122222212211212112121111111111111111111", "positions_angstrom": [[6.169, 8.598, 8.771], [10.429, 1.312, 12.457], [9.835, 3.2, 9.979], [9.149, 0.427, 12.06], [6.501, 4.741, 11.721], [3.147, 6.063, 7.012], [3.952, 2.609, 12.431], [7.966, 6.501, 6.269], [5.185, 8.145, 10.001], [9.192, 8.359, 13.924], [0.305, 9.119, 17.948], [3.481, 0.656, 8.432], [6.088, 6.377, 11.878], [1.668, 5.991, 7.702], [8.243, 7.12, 13.312], [1.436, 3.488, 6.403], [2.605, 7.356, 15.194], [0.402, 2.79, 12.839], [7.749, 8.847, 8.963], [3.739, 5.542, 12.332], [5.133, 1.25, 10.493], [10.426, 8.322, 10.053], [9.06, 3.06, 6.749], [9.16, 4.525, 7.393], [2.323, 1.757, 8.62], [9.512, 4.419, 11.006], [3.902, 8.202, 14.748], [0.895, 7.037, 10.432], [2.502, 4.258, 5.39], [5.231, 5.897, 5.612], [8.911, 7.936, 9.603], [7.919, 4.702, 10.92], [0.892, 1.212, 9.141], [1.892, 6.64, 9.182], [7.226, 7.573, 12.088], [1.172, 6.618, 15.084], [6.396, 6.218, 6.756], [4.292, 0.42, 16.012], [6.425, 4.864, 7.693], [9.197, 1.808, 7.782], [6.706, 4.379, 13.279], [5.918, 7.503, 7.612], [6.14, 3.351, 7.116], [2.119, 2.193, 7.067], [5.834, 2.175, 8.186], [3.144, 2.761, 9.713], [3.899, 4.96, 6.04], [6.557, 8.979, 12.254], [10.445, 3.09, 5.808], [4.702, 3.563, 6.367], [9.28, 3.909, 15.65], [4.003, 8.414, 13.13], [10.478, 5.715, 10.827], [9.617, 3.859, 12.597], [1.978, 7.532, 11.484], [4.306, 2.736, 10.896], [5.874, 0.089, 15.997], [9.08, 0.695, 10.382], [7.493, 2.953, 6.234], [6.92, 6.309, 17.807], [8.191, 7.332, 10.863], [9.467, 9.42, 12.677], [2.184, 3.442, 16.594], [9.209, 6.753, 8.6], [0.376, 6.528, 6.782], [5.028, 0.92, 8.85], [7.777, 0.901, 12.834], [9.854, 1.72, 9.265], [5.696, 10.062, 8.35], [9.309, 6.097, 7.152], [1.32, 4.409, 7.763], [3.739, 3.228, 16.174], [7.358, 10.192, 21.792], [1.756, 6.434, 19.379], [2.104, 2.456, 23.558], [5.608, 3.828, 22.082], [7.352, 3.786, 18.002], [4.18, 4.365, 15.095], [3.86, 6.411, 23.185], [2.137, 8.837, 19.934], [2.108, 3.826, 22.085], [5.732, 10.076, 18.31], [9.107, 9.078, 22.085], [7.424, 8.862, 17.803], [5.611, 5.266, 23.609], [7.46, 2.299, 19.482], [0.234, 7.799, 19.44], [7.356, 7.666, 21.601], [0.36, 6.413, 23.185], [0.355, 7.665, 21.601], [9.108, 7.708, 23.558], [5.515, 6.375, 19.858], [3.697, 7.389, 19.438], [5.61, 0.016, 23.608], [2.823, 4.192, 13.33], [3.734, 5.713, 18.008], [9.281, 6.47, 18.755], [5.87, 8.921, 19.97], [2.105, 7.706, 23.56], [9.272, 1.056, 19.51], [2.107, 9.077, 22.086], [7.36, 6.413, 23.184], [3.853, 7.665, 21.602], [0.75, 6.1, 16.584], [0.358, 1.164, 23.183], [0.358, 10.191, 21.795], [0.366, 2.362, 19.474], [5.581, 3.588, 19.969], [2.154, 1.167, 19.7], [4.519, 3.216, 17.612], [0.354, 2.414, 21.599], [1.365, 5.371, 14.094], [0.002, 3.804, 17.914], [1.777, 4.997, 18.014], [8.651, 5.116, 17.245], [9.108, 0.016, 23.608], [3.851, 2.414, 21.599], [0.134, 2.554, 16.148], [0.36, 4.942, 21.796], [2.109, 0.015, 23.609], [2.143, 3.7, 19.694], [5.605, 2.458, 23.554], [9.095, 3.484, 20.045], [5.567, 4.936, 18.47], [2.111, 5.265, 23.61], [3.858, 1.164, 23.183], [9.105, 2.458, 23.554], [3.858, 4.941, 21.795], [5.606, 7.707, 23.557], [9.108, 3.828, 22.083], [7.341, 0.9, 18.021], [7.359, 1.164, 23.181], [3.857, 10.19, 21.795], [9.206, 1.056, 15.997], [0.017, 7.635, 14.494], [5.607, 9.078, 22.084], [3.835, 2.152, 19.456], [7.353, 2.417, 21.598], [5.497, 1.075, 19.679], [7.37, 7.548, 19.44], [9.109, 5.266, 23.608], [9.01, 8.784, 19.994], [7.359, 4.943, 21.793], [4.225, 8.598, 18.025], [2.044, 10.182, 18.386], [5.269, 7.429, 15.193], [7.639, 0.385, 14.98], [3.537, 9.7, 15.304], [8.277, 9.011, 15.083], [7.639, 5.836, 15.561], [6.157, 0.275, 11.941], [8.507, 4.824, 14.088], [3.836, 0.582, 17.61], [1.53, 3.476, 11.956], [1.021, 2.671, 14.326], [3.977, 7.353, 11.52], [5.774, 5.528, 14.692], [0.575, 1.224, 17.688], [3.909, 1.839, 15.341], [9.222, 10.471, 17.801], [5.449, 3.918, 10.773], [7.026, 7.731, 16.136]]}, "structure_after_r2SCAN": {"cell_angstrom": [10.5, 10.5, 29.0], "elements": "Si O O Si Si O O O O Si O O O Si O Si O Si O O O O Si O Si Si Si Si O O Si O O O Si Si Si Si O O O O Si O O O Si O O O O O O O O Si O O O O O O O O O Si O Si O Si O Si O O O Hf O O Hf O Hf Hf Hf O O Hf Hf O Hf O O O Hf O Hf O O O O O Hf Hf O O Hf O Hf O O O O O O Hf Hf O O Hf O O O O O Hf O Hf O O O Hf O Hf O O O Hf Hf O O Hf O O O O Mg O Mg O O O Mg Mg O O O Zr Mg O O Zr O Mg", "tags": "011110101110101011011100011100110011010010000101001111111101111000100001212211212121211222211211112122212211112111122122121122222212211212112121111111111111111111", "positions_angstrom": [[6.169, 8.598, 8.771], [10.463, 1.39, 12.394], [9.851, 3.217, 9.945], [9.178, 0.498, 12.017], [6.534, 4.774, 11.696], [3.147, 6.063, 7.012], [3.963, 2.64, 12.406], [7.966, 6.501, 6.269], [5.185, 8.136, 9.979], [9.238, 8.471, 13.842], [0.478, 9.409, 17.822], [3.481, 0.656, 8.432], [6.104, 6.41, 11.902], [1.668, 5.991, 7.702], [8.289, 7.221, 13.262], [1.436, 3.488, 6.403], [2.649, 7.57, 15.212], [0.453, 2.865, 12.766], [7.749, 8.847, 8.963], [3.739, 5.548, 12.171], [5.14, 1.264, 10.486], [10.424, 8.348, 10.014], [9.06, 3.06, 6.749], [9.16, 4.525, 7.393], [2.323, 1.757, 8.62], [9.523, 4.447, 10.96], [3.971, 8.352, 14.706], [0.894, 7.071, 10.423], [2.502, 4.258, 5.39], [5.231, 5.897, 5.612], [8.912, 7.942, 9.596], [7.931, 4.727, 10.856], [0.892, 1.212, 9.141], [1.892, 6.64, 9.182], [7.231, 7.626, 12.063], [1.237, 6.802, 15.013], [6.396, 6.218, 6.756], [4.408, 0.622, 15.907], [6.425, 4.864, 7.693], [9.197, 1.808, 7.782], [6.79, 4.432, 13.247], [5.918, 7.503, 7.612], [6.14, 3.351, 7.116], [2.119, 2.193, 7.067], [5.834, 2.175, 8.186], [3.166, 2.78, 9.68], [3.899, 4.96, 6.04], [6.576, 9.04, 12.193], [10.445, 3.09, 5.808], [4.702, 3.563, 6.367], [9.43, 4.122, 15.583], [4.023, 8.455, 13.075], [10.473, 5.753, 10.797], [9.649, 3.912, 12.551], [1.961, 7.593, 11.472], [4.325, 2.762, 10.873], [6.001, 0.346, 15.889], [9.072, 0.716, 10.349], [7.493, 2.953, 6.234], [7.148, 6.629, 17.718], [8.177, 7.324, 10.836], [9.513, 9.489, 12.57], [2.331, 3.704, 16.477], [9.209, 6.753, 8.6], [0.376, 6.528, 6.782], [5.028, 0.92, 8.85], [7.823, 0.982, 12.8], [9.854, 1.72, 9.265], [5.696, 10.062, 8.35], [9.309, 6.097, 7.152], [1.32, 4.409, 7.763], [3.885, 3.451, 16.078], [7.545, 10.584, 21.665], [1.938, 6.788, 19.191], [2.292, 2.849, 23.431], [5.796, 4.22, 21.956], [7.533, 4.098, 17.892], [4.3, 4.55, 14.952], [4.047, 6.804, 23.058], [2.347, 9.187, 19.783], [2.295, 4.219, 21.958], [5.905, 10.41, 18.197], [9.295, 9.47, 21.958], [7.595, 9.182, 17.686], [5.798, 5.658, 23.482], [7.628, 2.643, 19.368], [0.415, 8.124, 19.329], [7.544, 8.058, 21.474], [0.547, 6.805, 23.058], [0.542, 8.057, 21.474], [9.295, 8.1, 23.431], [5.703, 6.71, 19.723], [3.898, 7.73, 19.289], [5.797, 0.408, 23.481], [2.857, 4.262, 13.282], [3.914, 5.991, 17.88], [9.456, 6.802, 18.704], [6.038, 9.272, 19.853], [2.292, 8.098, 23.433], [9.418, 1.418, 19.446], [2.294, 9.469, 21.96], [7.547, 6.805, 23.057], [4.04, 8.057, 21.475], [0.746, 6.307, 16.498], [0.546, 1.556, 23.056], [0.545, 10.583, 21.668], [0.523, 2.706, 19.384], [5.755, 3.945, 19.843], [2.331, 1.53, 19.616], [4.699, 3.482, 17.488], [0.542, 2.807, 21.472], [1.494, 5.545, 14.046], [0.176, 4.084, 17.814], [1.959, 5.292, 17.906], [8.866, 5.411, 17.158], [9.295, 0.408, 23.482], [4.039, 2.807, 21.472], [0.267, 2.769, 16.084], [0.547, 5.334, 21.668], [2.296, 0.407, 23.482], [2.307, 4.063, 19.574], [5.793, 2.85, 23.427], [9.268, 3.863, 19.918], [5.76, 5.27, 18.338], [2.298, 5.657, 23.483], [4.046, 1.556, 23.056], [9.293, 2.85, 23.427], [4.046, 5.333, 21.668], [5.793, 8.1, 23.43], [9.296, 4.221, 21.956], [7.508, 1.226, 17.919], [7.546, 1.556, 23.054], [4.045, 10.583, 21.668], [9.375, 1.243, 15.93], [0.093, 7.789, 14.375], [5.795, 9.471, 21.957], [4.013, 2.499, 19.375], [7.541, 2.809, 21.471], [5.655, 1.417, 19.557], [7.556, 7.891, 19.332], [9.297, 5.658, 23.482], [9.193, 9.19, 19.832], [7.546, 5.336, 21.666], [4.539, 8.81, 17.834], [2.142, 10.563, 18.3], [5.347, 7.585, 15.12], [7.788, 0.565, 14.959], [3.691, 9.899, 15.161], [8.343, 9.163, 14.98], [7.729, 6.005, 15.486], [6.156, 0.347, 11.997], [8.582, 4.938, 14.04], [3.968, 0.793, 17.499], [1.562, 3.569, 11.875], [1.116, 2.789, 14.237], [3.96, 7.385, 11.479], [5.89, 5.706, 14.591], [0.723, 1.503, 17.648], [3.997, 2.046, 15.257], [9.366, 10.733, 17.804], [5.487, 3.929, 10.758], [7.098, 7.941, 16.08]]}, "run_times": ["melt and quench of 2 cells with the learned potential PET-MAD, 64 runs (162 atoms): 2,016 to 4,498 s each on 4 vCPUs (AMD EPYC, Intel Xeon).", "r²SCAN relaxation, 128 runs (162 atoms): 100 to 1,011 s each on 16 vCPUs (AMD EPYC, Intel Xeon).", "HSE06 single point, 4 runs (162 atoms): 415 to 846 s each on 16 vCPUs (AMD EPYC, Intel Xeon)."]}